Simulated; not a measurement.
{"title": "First ligand exchange, on hydroxylated α-Al₂O₃(0001), with 15.3 bridging OH per nm²: SbCl₃ binds at O–H and loses Cl as HCl", "sort": "first ligand exchange", "process": "Steps of this sort occur in a precursor's half-cycle of atomic layer deposition. These molecules and this surface are one of many combinations that were calculated for comparison, and need not be a working process.", "equation": "O–H* + SbCl₃ → O–SbCl₂* + HCl", "notation": "A star marks what is bound to the surface.", "surface": "hydroxylated α-Al₂O₃(0001), with 15.3 bridging OH per nm²", "molecules": ["SbCl₃, antimony trichloride", "HCl, hydrogen chloride"], "series": [{"series": "on several surfaces: SbCl₃ binds at X–H and loses Cl as HCl", "what_changes": "the surface", "here": "hydroxylated α-Al₂O₃(0001), with 15.3 bridging OH per nm²"}, {"series": "on hydroxylated α-Al₂O₃(0001), with 15.3 bridging OH per nm²: MCl₃ binds at O–H and loses Cl as HCl", "what_changes": "the central atom M", "here": "Sb"}, {"series": "on hydroxylated α-Al₂O₃(0001), with 15.3 bridging OH per nm²: SbL₃ binds at O–H and loses L as HL", "what_changes": "the ligand L", "here": "Cl"}], "method": {"slab": "The slab was cut from the bulk crystal, with 4 Al–O₃–Al layers, of which the lowest is held. Each outer Al was replaced by three H. Its back is bare and relaxed. The cell has r²SCAN+rVV10's own lattice constants. For this record DFT relaxed all but the 35 held atoms of the slab's 154 (Al₄₉H₂₁O₈₄), in a periodic cell of 12.58 by 12.58 Å at 120° (1.37 nm²) that is 25 Å high.", "dft": "Plane-wave PAW DFT in our DFT code, with a cutoff of 540 eV (around which the plane waves fade out), the Γ point alone, Gaussian smearing of 0.01 eV and a dipole correction. Each gas is one molecule in a box, at the same cutoff. Structures were converged on r²SCAN+rVV10's own forces, to 0.03 eV/Å unless a doubt says otherwise, by our optimiser, in which a learned potential only chooses the next point. Each energy is then a single point with a search for lower electronic states, magnetic ones included. The values in HSE06-D3(BJ), rev-vdW-DF2, RPBE and ωB97M-V are such single points on r²SCAN+rVV10's structures, and not those methods' own minima or saddles. RPBE has no dispersion term, so can put a state that dispersion binds, as it does a large adsorbed molecule, far too high.", "search": "Paths were searched with the potential PET-MAD (PET-MAD-S 1.6, learned from r²SCAN without spin), with D3(BJ) added. From 28 choices of reacting atoms it relaxed 229 poses with the bonds half made, tried to climb from 37 of them to saddles, and drove the bonds from 20 other starts, and found 10 paths, repeats included. The choices were of these sorts: at an OH bonded to two Al, with that group's own hydrogen; at an OH bonded to two Al, with the proton of a neighbour, an OH bonded to two Al; at an OH bonded to two Al, with that group's own hydrogen, from a start that also touches an OH bonded to two Al. A second learned potential made 161 further searches for saddles and relaxed 200 poses of the adsorbed gas. The path that is given began as the second potential's proposal. 9 of the lowest paths were then tried in DFT. Each saddle has a negative curvature in DFT, and was followed down on both sides. A lower path, or another reaction altogether, may exist. Any barrier between the gas and the path's start wasn't searched for in DFT.", "zero_point_terms": "They are harmonic, from the vibrations of 11 atoms at and around the reacting bonds, with all the others held. Each is for r²SCAN+rVV10's own states, and needn't suit a method whose value is between others.", "warnings": "The optimiser's points go through the program's interface for dynamics, which can warn of a trajectory's energy whenever the search jumps to an unrelated structure. A real change of electronic state at a given structure shows against its single point, and is then listed as a doubt."}, "known_errors": ["This sort of step missed our check against measurements. Against 4 measured apparent activation energies, of silanes with silica's OH and of water with Al–CH₃, with zero-point terms added, r²SCAN+rVV10 was off by 0.27 eV on average (31% of their mean size), and too low in 2. On the same structures the error was 0.26 eV (30%) in HSE06-D3(BJ), 0.28 eV (33%) in rev-vdW-DF2, 0.48 eV (56%) in RPBE. Of 5 differences over 0.3 eV between those cases, r²SCAN+rVV10 had the right sign in 3, and was off by 0.45 eV (55%) on average. One reference was measured in supercritical CO₂, and one is our slope through two measured rates. No barrier of a metal precursor, or on a nitride, was checked. As a rough test of energies, one molecule's ligand exchanges in r²SCAN+rVV10 released this share of a whole cycle's measured heat, which includes the film's condensation: 72% for Al₂O₃.", "In 97 random steps of this kind, searched with one potential, a second search with twice the tries found a path more than 0.1 eV lower, or one with no barrier, in 16, where barriers averaged 0.9 eV. Three slower ones hadn't ended, and neither search can find a mechanism that wasn't among its routes.", "On our structures, mostly of non-metals, VASP's single points repeated 133 of r²SCAN+rVV10's barriers to 0.008 eV on average (1% of their mean size), and 159 reaction energies to 0.012 eV (1%). A finer k-mesh moved such values by under 0.01 eV on average (under 1%), and by 0.17 eV at most.", "Energies are electronic ones, extrapolated to no smearing, with no zero-point, thermal or entropy terms and no spin–orbit coupling. They hold for this slab and coverage, and the slab's size wasn't varied for this case."], "doubts": ["Some of these results are doubtful; see the notes after them."], "reacting_bonds": {"site_and_mechanism": "at an OH bonded to two Al, with the proton of a neighbour, an OH bonded to two Al", "bonds_to_form": ["H151–Cl157", "Sb155–O114"], "bonds_to_break": ["O128–H151"], "pairs_that_the_search_drew_together": ["H135–O128"], "bonds_free_to_break_or_stay": ["Sb155–Cl157", "O114–H135"]}, "outcome": "Two saddles were found on the path.", "values": [{"quantity": "barrier", "definition": "The energy of saddle 1 less that of the adsorbed complex. It's the path's largest rise from a minimum to a later saddle. The path itself starts 0.53 eV above the latter, and no barrier between those two was calculated.", "eV": {"r²SCAN+rVV10": 0.88, "HSE06-D3(BJ)": 0.88, "rev-vdW-DF2": 0.83, "RPBE": 1.15, "ωB97M-V": 1.04}, "agreement": "The slab's 4 methods with dispersion span 0.21 eV, or 24% of r²SCAN+rVV10's value.", "zero_point_term_to_add_eV": {"r²SCAN+rVV10": -0.13}}, {"quantity": "saddle's energy from the gas", "definition": "The energy of saddle 1 less that of the reactants apart. It's negative where the saddle lies below the gas's level.", "eV": {"r²SCAN+rVV10": -0.08, "HSE06-D3(BJ)": -0.29, "rev-vdW-DF2": -0.09, "RPBE": 1.1, "ωB97M-V": 0.09}, "agreement": "The slab's 4 methods with dispersion disagree on the sign, and span 0.38 eV. RPBE, without dispersion, has the opposite sign to r²SCAN+rVV10.", "zero_point_term_to_add_eV": {"r²SCAN+rVV10": -0.12}}, {"quantity": "reverse barrier, out of an earlier well", "definition": "The energy of saddle 1 less that of intermediate 1. It's the largest such rise on the way back from the path's end. In RPBE, another of the path's saddles or minima gives a larger value, which is the one given. Intermediate 1 comes before the step's own change is complete, and from the path's end back to it the largest rise is only 0.01 eV in r²SCAN+rVV10.", "eV": {"r²SCAN+rVV10": 0.75, "HSE06-D3(BJ)": 0.74, "rev-vdW-DF2": 0.67, "RPBE": 0.58, "ωB97M-V": 0.83}, "agreement": "The slab's 4 methods with dispersion span 0.16 eV, or 21% of r²SCAN+rVV10's value.", "zero_point_term_to_add_eV": {"r²SCAN+rVV10": -0.1}}, {"quantity": "adsorption energy", "definition": "The energy of the adsorbed complex less that of the reactants apart. It's negative where the gas binds, before it reacts. Only places near the reacting sites were searched.", "eV": {"r²SCAN+rVV10": -0.96, "HSE06-D3(BJ)": -1.17, "rev-vdW-DF2": -0.92, "RPBE": -0.06, "ωB97M-V": -0.95}, "agreement": "The slab's 4 methods with dispersion agree on the sign, and span 0.25 eV, or 26% of r²SCAN+rVV10's value. RPBE, without dispersion, has the same sign as r²SCAN+rVV10.", "zero_point_term_to_add_eV": {"r²SCAN+rVV10": 0.02}}, {"quantity": "reaction energy", "definition": "The energy of the products apart less that of the reactants apart. It's negative where the step releases energy. The surface after was relaxed from this path's end, and may not be in its lowest form.", "eV": {"r²SCAN+rVV10": -0.18, "HSE06-D3(BJ)": -0.39, "rev-vdW-DF2": -0.16, "RPBE": 0.61, "ωB97M-V": -0.23}, "agreement": "The slab's 4 methods with dispersion agree on the sign, and span 0.23 eV, or 128% of r²SCAN+rVV10's value. RPBE, without dispersion, has the opposite sign to r²SCAN+rVV10.", "zero_point_term_to_add_eV": {"r²SCAN+rVV10": -0.15}}, {"quantity": "reaction energy to the lowest product found", "definition": "The same equation's energy, to the lowest product of a separate search over sites and conformers, which a learned potential proposed and DFT relaxed. No path to that product was calculated. This case's series take this value. Its route or site, before it relaxed: at an OH bonded to two Al, with the proton of a neighbour, an OH bonded to two Al. In it O114 is bonded to Al110, Sb155 and Al100; O124 is bonded to H135, Al110 and Al103; H135 is bonded to O124; Sb155 is bonded to O114, Cl158, Cl156, O121 and Al100.", "eV": {"r²SCAN+rVV10": -0.45, "HSE06-D3(BJ)": -0.67, "rev-vdW-DF2": -0.42, "RPBE": 0.43, "ωB97M-V": -0.48}, "agreement": "The slab's 4 methods with dispersion agree on the sign, and span 0.25 eV, or 56% of r²SCAN+rVV10's value. RPBE, without dispersion, has the opposite sign to r²SCAN+rVV10."}, {"quantity": "reaction energy before anything leaves", "definition": "The energy of the path's end less that of the reactants apart.", "eV": {"r²SCAN+rVV10": -0.61, "HSE06-D3(BJ)": -0.83, "rev-vdW-DF2": -0.56, "RPBE": 0.52, "ωB97M-V": -0.6}, "agreement": "The slab's 4 methods with dispersion agree on the sign, and span 0.27 eV, or 44% of r²SCAN+rVV10's value. RPBE, without dispersion, has the opposite sign to r²SCAN+rVV10.", "zero_point_term_to_add_eV": {"r²SCAN+rVV10": -0.1}}, {"quantity": "desorption energy of what leaves", "definition": "The energy of the products apart less that of the path's end. It includes the surface's relaxation afterwards, and no barrier to it was searched for.", "eV": {"r²SCAN+rVV10": 0.42, "HSE06-D3(BJ)": 0.44, "rev-vdW-DF2": 0.4, "RPBE": 0.09, "ωB97M-V": 0.38}, "agreement": "The slab's 4 methods with dispersion agree on the sign, and span 0.06 eV, or 14% of r²SCAN+rVV10's value. RPBE, without dispersion, has the same sign as r²SCAN+rVV10.", "zero_point_term_to_add_eV": {"r²SCAN+rVV10": -0.04}}], "rate_constants": {"about": "log₁₀ of rates in s⁻¹ over one saddle at one site, by harmonic transition-state theory. Each takes its method's energies, and r²SCAN+rVV10's quantum vibrations of the atoms that the zero-point terms cover, with those under 50 cm⁻¹ raised to that. The spread is that of the methods with dispersion. It isn't the whole error, since tunnelling, other paths, anharmonic motion and the other atoms' entropy are left out. None is given where a barrier is too low for the theory, or from a molecule that the method binds by under 3kT. They haven't been checked against measurements, and aren't rates of growth or etching.", "tables": [{"of": "From the gas over saddle 1. It's for a free site and an ideal gas at 1 Torr, and holds while adsorbed molecules mostly desorb again. None is given where they would mostly fill the site.", "rates": [{"celsius": 100, "log10_per_second": {"r²SCAN+rVV10": null, "HSE06-D3(BJ)": null, "rev-vdW-DF2": 2.8, "RPBE": -13.2, "ωB97M-V": null}}, {"celsius": 200, "log10_per_second": {"r²SCAN+rVV10": 2.3, "HSE06-D3(BJ)": null, "rev-vdW-DF2": 2.4, "RPBE": -10.2, "ωB97M-V": 0.6}}, {"celsius": 300, "log10_per_second": {"r²SCAN+rVV10": 2.1, "HSE06-D3(BJ)": 4.0, "rev-vdW-DF2": 2.2, "RPBE": -8.2, "ωB97M-V": 0.7}, "spread_in_decades": 3.3}, {"celsius": 400, "log10_per_second": {"r²SCAN+rVV10": 2.0, "HSE06-D3(BJ)": 3.6, "rev-vdW-DF2": 2.1, "RPBE": -6.8, "ωB97M-V": 0.8}, "spread_in_decades": 2.8}]}, {"of": "From the adsorbed complex over saddle 1. The molecule can desorb instead, so this doesn't rank gases by how readily they react.", "rates": [{"celsius": 100, "log10_per_second": {"r²SCAN+rVV10": 2.5, "HSE06-D3(BJ)": 2.5, "rev-vdW-DF2": 3.2, "RPBE": null, "ωB97M-V": 0.3}, "spread_in_decades": 2.9}, {"celsius": 200, "log10_per_second": {"r²SCAN+rVV10": 4.6, "HSE06-D3(BJ)": 4.7, "rev-vdW-DF2": 5.2, "RPBE": null, "ωB97M-V": 2.9}, "spread_in_decades": 2.3}, {"celsius": 300, "log10_per_second": {"r²SCAN+rVV10": 6.1, "HSE06-D3(BJ)": 6.1, "rev-vdW-DF2": 6.5, "RPBE": null, "ωB97M-V": 4.7}, "spread_in_decades": 1.8}, {"celsius": 400, "log10_per_second": {"r²SCAN+rVV10": 7.1, "HSE06-D3(BJ)": 7.1, "rev-vdW-DF2": 7.5, "RPBE": null, "ωB97M-V": 5.9}, "spread_in_decades": 1.6}]}, {"of": "Backwards from intermediate 1 over saddle 1.", "rates": [{"celsius": 100, "log10_per_second": {"r²SCAN+rVV10": 4.2, "HSE06-D3(BJ)": 4.3, "rev-vdW-DF2": 5.3, "RPBE": null, "ωB97M-V": 3.0}, "spread_in_decades": 2.3}, {"celsius": 200, "log10_per_second": {"r²SCAN+rVV10": 6.2, "HSE06-D3(BJ)": 6.3, "rev-vdW-DF2": 7.0, "RPBE": null, "ωB97M-V": 5.2}, "spread_in_decades": 1.8}, {"celsius": 300, "log10_per_second": {"r²SCAN+rVV10": 7.4, "HSE06-D3(BJ)": 7.5, "rev-vdW-DF2": 8.1, "RPBE": null, "ωB97M-V": 6.7}, "spread_in_decades": 1.4}, {"celsius": 400, "log10_per_second": {"r²SCAN+rVV10": 8.3, "HSE06-D3(BJ)": 8.4, "rev-vdW-DF2": 8.9, "RPBE": null, "ωB97M-V": 7.7}, "spread_in_decades": 1.2}]}]}, "notes": ["DFT's first path began with a bond already parted or formed, and the way there raised its top to -0.08 eV from the reactants apart in r²SCAN+rVV10. It then tried the proposed paths that start whole and whose saddles lay below that. That gave a path whose saddles and end reach -0.14 eV, and whose last energy, with any further reactions, is +0.21 eV. It was less sound or not clearly better, so this record gives the first. The first's last energy is -0.18 eV."], "states": {"about": "All of these are r²SCAN+rVV10's, unless a key names another method. An atom's number is its place in the cell, and a bonded neighbour is any atom within about 1.3 times the sum of the covalent radii, which at a saddle can be a mere contact. Energies count from the surface before the step, with any arriving gas far away. An imaginary wavenumber is from DFT's curvature along a direction that the optimiser's model gave, so its size is a lower limit. Stiff vibrations are the harmonic ones above 1300 cm⁻¹, of the atoms around the reacting bonds alone. A slab's gap and edges are those of the whole thin slab at its k-points, surface states and underside included, so they aren't the material's own. Where a molecule has no bound empty level, its LUMO is a state of its box. The dipole is the whole cell's, and is positive where its positive end is on top.", "in_order": [{"state": "the surface before the step", "is": "a minimum", "lengths_Å": {"O128–H151": 0.97, "H135–O128": 2.27, "O114–H135": 0.96}, "stiff_vibrations_per_cm": [3615, 3837], "bonded_neighbours_Å": {"O114": "H135 0.96, Al110 1.83, Al100 1.94", "O128": "H151 0.97, Al109 1.82, Al100 1.93", "H135": "O114 0.96", "H151": "O128 0.97"}, "bader_charges_e": {"O114": -1.43, "O128": -1.5, "H135": 0.57, "H151": 0.62}, "gap_eV": {"r²SCAN+rVV10": 5.0, "HSE06-D3(BJ)": 5.69}, "band_edges_from_the_vacuum_eV": {"r²SCAN+rVV10": {"highest_filled": -5.57, "lowest_empty": -0.57}, "HSE06-D3(BJ)": {"highest_filled": -6.32, "lowest_empty": -0.63}}, "dipole_e_Å": 0.84}, {"state": "the arriving gas", "is": "a molecule of SbCl₃", "lengths_Å": {"Sb155–Cl157": 2.34}, "bonded_neighbours_Å": {"Sb155": "Cl158 2.34, Cl157 2.34, Cl156 2.34", "Cl157": "Sb155 2.34"}, "bader_charges_e": {"Sb155": 1.61, "Cl157": -0.54}, "homo_lumo_gap_eV": {"r²SCAN+rVV10": 5.18, "HSE06-D3(BJ)": 5.82}}, {"state": "the adsorbed complex", "is": "a minimum off the path, the lowest that was found with the gas whole, which may lie at another site", "energy_eV": -0.96, "lengths_Å": {"Sb155–Cl157": 2.39, "Sb155–O133": 2.7, "Cl156–H139": 2.28}, "stiff_vibrations_per_cm": [3607, 3819], "bonded_neighbours_Å": {"O133": "H149 0.98, Al107 1.84, Al105 1.96", "H139": "O118 0.96", "Sb155": "Cl156 2.38, Cl157 2.39, Cl158 2.41", "Cl156": "Sb155 2.38", "Cl157": "Sb155 2.39"}, "bader_charges_e": {"O133": -1.47, "H139": 0.59, "Sb155": 1.69, "Cl156": -0.56, "Cl157": -0.58, "sum over the atoms from the gas": -0.02}, "gap_eV": {"r²SCAN+rVV10": 3.91, "HSE06-D3(BJ)": 4.95}, "dipole_e_Å": -0.09}, {"state": "the path's start", "is": "a minimum", "energy_eV": -0.43, "lengths_Å": {"H151–Cl157": 4.32, "Sb155–O114": 2.11, "O128–H151": 0.97, "H135–O128": 1.78, "Sb155–Cl157": 2.54, "O114–H135": 0.98}, "other_bonds_since_the_reactants": "Al100–O114 parted"}, {"state": "saddle 1", "is": "a saddle", "energy_eV": -0.08, "lengths_Å": {"H151–Cl157": 3.56, "Sb155–O114": 2.05, "O128–H151": 0.97, "H135–O128": 1.13, "Sb155–Cl157": 2.55, "O114–H135": 1.32}, "angles_deg": {"O128–H151–Cl157": 83, "Sb155–Cl157–H151": 70, "Cl157–Sb155–O114": 94, "H135–O114–Sb155": 106}, "imaginary_wavenumber_per_cm": 418, "stiff_vibrations_per_cm": [1534, 1703, 3680], "bonded_neighbours_Å": {"O114": "Al110 1.87, Al100 2.26, Sb155 2.05", "O128": "H151 0.97, H135 1.13, Al109 1.96, Al100 2.30", "H135": "O128 1.13", "H151": "O128 0.97", "Sb155": "O114 2.05, Cl158 2.42, Cl157 2.55, Cl156 2.71, Al110 3.29", "Cl157": "Sb155 2.55"}, "bader_charges_e": {"O114": -1.44, "O128": -1.36, "H135": 0.63, "H151": 0.6, "Sb155": 1.77, "Cl157": -0.64}, "gap_eV": {"r²SCAN+rVV10": 4.03, "HSE06-D3(BJ)": 4.71}, "dipole_e_Å": -0.51}, {"state": "intermediate 1", "is": "a minimum", "energy_eV": -0.82, "lengths_Å": {"H151–Cl157": 1.98, "Sb155–O114": 1.98, "O128–H151": 1.0, "H135–O128": 1.01, "Sb155–Cl157": 2.84, "O114–H135": 3.0}, "stiff_vibrations_per_cm": [1656, 2961, 3083], "bonded_neighbours_Å": {"O114": "Al110 1.85, Al100 2.04, Sb155 1.98", "O128": "H151 1.00, H135 1.01, Al109 1.91, Al100 2.10", "H135": "O128 1.01", "H151": "O128 1.00", "Sb155": "O114 1.98, Cl158 2.41, Cl156 2.56, Cl157 2.84, Al110 3.17", "Cl157": "Sb155 2.84"}, "bader_charges_e": {"O114": -1.47, "O128": -1.4, "H135": 0.67, "H151": 0.63, "Sb155": 1.76, "Cl157": -0.71}, "gap_eV": {"r²SCAN+rVV10": 4.6, "HSE06-D3(BJ)": 5.28}, "dipole_e_Å": -0.31}, {"state": "saddle 2", "is": "a saddle", "energy_eV": -0.59, "lengths_Å": {"H151–Cl157": 1.3, "Sb155–O114": 1.93, "O128–H151": 2.43, "H135–O128": 0.97, "Sb155–Cl157": 4.21, "O114–H135": 2.95}, "angles_deg": {"O128–H151–Cl157": 129, "Sb155–Cl157–H151": 38, "Cl157–Sb155–O114": 107, "H135–O114–Sb155": 82}, "imaginary_wavenumber_per_cm": 181, "stiff_vibrations_per_cm": [2727, 3672], "bonded_neighbours_Å": {"O114": "Al110 1.86, Al100 2.03, Sb155 1.93", "O128": "H135 0.97, Al109 1.83, Al100 1.94", "H135": "O128 0.97", "H151": "Cl157 1.30", "Sb155": "O114 1.93, Cl156 2.43, Cl158 2.45, Al110 3.01", "Cl157": "H151 1.30"}, "bader_charges_e": {"O114": -1.45, "O128": -1.47, "H135": 0.59, "H151": 0.35, "Sb155": 1.78, "Cl157": -0.36}, "gap_eV": {"r²SCAN+rVV10": 4.23, "HSE06-D3(BJ)": 5.27}, "dipole_e_Å": 0.1}, {"state": "the path's end", "is": "a minimum", "energy_eV": -0.61, "lengths_Å": {"H151–Cl157": 1.31, "Sb155–O114": 1.93, "O128–H151": 2.87, "H135–O128": 0.97, "Sb155–Cl157": 4.27, "O114–H135": 2.94}, "stiff_vibrations_per_cm": [2542, 3695], "bonded_neighbours_Å": {"O114": "Al110 1.86, Al100 2.03, Sb155 1.93", "O128": "H135 0.97, Al109 1.82, Al100 1.92", "H135": "O128 0.97", "H151": "Cl157 1.31", "Sb155": "O114 1.93, Cl156 2.43, Cl158 2.48, Al110 2.98", "Cl157": "H151 1.31"}, "bader_charges_e": {"O114": -1.44, "O128": -1.48, "H135": 0.59, "H151": 0.36, "Sb155": 1.79, "Cl157": -0.39}, "gap_eV": {"r²SCAN+rVV10": 4.19, "HSE06-D3(BJ)": 5.23}, "dipole_e_Å": 0.1}, {"state": "the surface after the step", "is": "a minimum", "lengths_Å": {"Sb155–O114": 1.94, "H135–O128": 0.97, "O114–H135": 2.95}, "stiff_vibrations_per_cm": [3635], "bonded_neighbours_Å": {"O114": "Al110 1.86, Al100 2.00, Sb155 1.94", "O128": "H135 0.97, Al109 1.84, Al100 1.97", "H135": "O128 0.97", "Sb155": "O114 1.94, Cl156 2.43, Cl158 2.43, Al110 3.10"}, "bader_charges_e": {"O114": -1.45, "O128": -1.47, "H135": 0.59, "Sb155": 1.78}, "gap_eV": {"r²SCAN+rVV10": 4.52, "HSE06-D3(BJ)": 5.54}, "band_edges_from_the_vacuum_eV": {"r²SCAN+rVV10": {"highest_filled": -6.46, "lowest_empty": -1.94}, "HSE06-D3(BJ)": {"highest_filled": -7.22, "lowest_empty": -1.69}}, "dipole_e_Å": 0.16}, {"state": "the leaving gas", "is": "a molecule of HCl", "lengths_Å": {"H151–Cl157": 1.28}, "stiff_vibrations_per_cm": [2970], "bonded_neighbours_Å": {"H151": "Cl157 1.28", "Cl157": "H151 1.28"}, "bader_charges_e": {"H151": 0.29, "Cl157": -0.29}, "homo_lumo_gap_eV": {"r²SCAN+rVV10": 7.77, "HSE06-D3(BJ)": 8.29}}]}, "structures": {"about": "Positions in Å of the reacting groups and the atoms that hold them, with the vacuum along +z. The slab is periodic in its plane, so two bonded atoms may be printed a cell apart. The minima and saddles are r²SCAN+rVV10's.", "the path's start": "Al100 1.77 5.08 11.25; Al109 3.62 3.10 11.70; Al110 2.75 7.83 11.73; O114 1.80 6.87 13.09; O128 3.11 4.65 12.63; H135 2.45 6.16 13.30; H151 2.65 4.26 13.38; Sb155 1.56 7.86 14.93; Cl156 -1.07 8.14 15.38; Cl157 4.03 7.75 15.52; Cl158 1.33 5.60 15.75", "saddle 1": "Al100 1.69 5.14 11.21; Al109 3.62 3.11 11.71; Al110 2.76 7.78 11.73; O114 1.87 6.63 12.91; O128 3.20 4.63 12.87; H135 2.76 5.66 13.00; H151 2.75 4.18 13.61; Sb155 1.63 7.37 14.80; Cl156 -0.96 7.97 15.33; Cl157 4.04 6.91 15.49; Cl158 1.11 5.12 15.52", "saddle 2": "Al100 1.80 5.17 11.42; Al109 3.56 3.08 11.71; Al110 2.71 7.78 11.67; O114 1.62 6.71 12.73; O128 3.19 4.60 12.66; H135 4.05 5.04 12.62; H151 3.60 4.07 15.00; Sb155 2.22 7.02 14.54; Cl156 0.35 8.26 15.46; Cl157 4.72 3.79 15.59; Cl158 1.33 4.95 15.51", "the path's end": "Al100 1.81 5.16 11.42; Al109 3.56 3.08 11.71; Al110 2.71 7.77 11.67; O114 1.62 6.71 12.73; O128 3.18 4.60 12.64; H135 4.04 5.04 12.62; H151 3.58 4.16 15.45; Sb155 2.25 7.05 14.52; Cl156 0.30 8.14 15.45; Cl157 4.84 3.85 15.66; Cl158 1.52 4.90 15.52"}, "notes_on_the_results": {"doubts": ["The path's start lies 0.53 eV above the adsorbed complex. No path up to it was converged, so a higher saddle may lie there. Or a much easier way may start from that complex."]}, "run_times": ["search for the step's paths with the learned potential PET-MAD and D3(BJ) (158 atoms): 7,188 s on 16 vCPUs (AMD EPYC).", "first guesses at the step's saddles with the learned potential PET-MAD and D3(BJ) (158 atoms): 381 s on 16 vCPUs (Intel Xeon).", "searches for saddles and their ends with a learned potential, and not DFT, 3 runs (158 atoms): 26 to 411 s each on one shared H100.", "turning groups about their bonds, with no energies: 3 s on 4 vCPUs (AMD EPYC).", "relaxations with a learned potential, and not DFT, 2 runs (156 to 158 atoms): 41 to 48 s each on one shared H100.", "checks of the proposed structures with the learned potential PET-MAD and D3(BJ), 2 runs (158 atoms): 59 to 362 s each on 8 vCPUs (AMD EPYC, Intel Xeon).", "r²SCAN+rVV10 relaxation in our DFT code, with the learned potential PET-MAD choosing the steps, 14 runs (154 to 158 atoms): 34 to 170 s each on 16 vCPUs (AMD EPYC, Intel Xeon).", "r²SCAN+rVV10 single point in our DFT code, with a search for lower electronic states, 22 runs (154 to 158 atoms): 48 to 194 s each on 16 vCPUs (AMD EPYC, AMD EPYC 9755, Intel Xeon, Intel Xeon 6975P-C).", "r²SCAN+rVV10 relaxation of a molecule in our DFT code, with the learned potential PET-MAD choosing the steps, 3 runs (2 to 4 atoms): 13 to 45 s each on 8 vCPUs (AMD EPYC, Intel Xeon).", "r²SCAN+rVV10 single point of a molecule in our DFT code, with a search for lower electronic states, 3 runs (2 to 4 atoms): 26 to 53 s each on 8 vCPUs (AMD EPYC 9755, Intel Xeon).", "r²SCAN+rVV10 search for saddles and their ends in our DFT code, with the learned potential PET-MAD choosing the steps, 4 runs (158 atoms): 549 to 3,338 s each on 16 vCPUs (AMD EPYC, Intel Xeon).", "search for the lowest product with the learned potential PET-MAD and D3(BJ) (158 atoms): 583 s on 16 vCPUs (AMD EPYC).", "rev-vdW-DF2 single point in our DFT code, with a search for lower electronic states, 3 runs (154 to 158 atoms): 30 to 46 s each on 16 vCPUs (AMD EPYC).", "RPBE single point in our DFT code, with a search for lower electronic states, 3 runs (154 to 158 atoms): 27 to 36 s each on 16 vCPUs (AMD EPYC, Intel Xeon).", "HSE06-D3(BJ) single point in our DFT code, with a search for lower electronic states (156 atoms): 196 s on 16 vCPUs (AMD EPYC).", "ωB97M-V single point in our DFT code, with a search for lower electronic states (156 atoms): 580 s on 16 vCPUs (AMD EPYC).", "rev-vdW-DF2 single point of a molecule in our DFT code, with a search for lower electronic states, 3 runs (2 to 4 atoms): 13 to 44 s each on 8 vCPUs (AMD EPYC, Intel Xeon).", "RPBE single point of a molecule in our DFT code, with a search for lower electronic states, 3 runs (2 to 4 atoms): 6 to 12 s each on 8 vCPUs (AMD EPYC, AMD EPYC 9755, Intel Xeon).", "HSE06-D3(BJ) single point of a molecule in our DFT code, with a search for lower electronic states, 3 runs (2 to 4 atoms): 11 to 35 s each on 8 vCPUs (AMD EPYC, Intel Xeon).", "ωB97M-V single point of a molecule in our DFT code, with a search for lower electronic states, 3 runs (2 to 4 atoms): 31 to 73 s each on 8 vCPUs (AMD EPYC, Intel Xeon).", "HSE06-D3(BJ) single point in our DFT code, with a search for lower electronic states, 2 runs (154 to 158 atoms): 17 to 18 s each on one H100.", "ωB97M-V single point in our DFT code, with a search for lower electronic states (154 atoms): 21 s on one H200.", "rev-vdW-DF2 single points on 5 structures in our DFT code, with a search for lower electronic states (158 atoms): 315 s on 16 vCPUs (Intel Xeon).", "RPBE single points on 5 structures in our DFT code, with a search for lower electronic states (158 atoms): 164 s on 16 vCPUs (AMD EPYC).", "HSE06-D3(BJ) single points on 5 structures in our DFT code, with a search for lower electronic states (158 atoms): 1,311 s on 16 vCPUs (AMD EPYC).", "ωB97M-V single points on 5 structures in our DFT code, with a search for lower electronic states (158 atoms): 2,921 s on 16 vCPUs (AMD EPYC).", "r²SCAN+rVV10 force constants by finite differences in our DFT code, 10 runs (154 to 158 atoms): 297 to 1,704 s each on 16 vCPUs (AMD EPYC, AMD EPYC 9755, Intel Xeon).", "r²SCAN+rVV10 force constants by finite differences in our DFT code, 3 runs (2 to 4 atoms): 24 to 78 s each on 8 vCPUs (AMD EPYC, AMD EPYC 9755).", "ωB97M-V single point in our DFT code, with a search for lower electronic states (158 atoms): 27 s on one H100.", "rev-vdW-DF2 single points on 4 structures in our DFT code, with a search for lower electronic states (158 atoms): 211 s on 16 vCPUs (Intel Xeon 6975P-C).", "RPBE single points on 4 structures in our DFT code, with a search for lower electronic states (158 atoms): 196 s on 16 vCPUs (AMD EPYC 9755).", "HSE06-D3(BJ) single points on 4 structures in our DFT code, with a search for lower electronic states (158 atoms): 59 s on one H100.", "ωB97M-V single points on 4 structures in our DFT code, with a search for lower electronic states (158 atoms): 104 s on one H100."]}